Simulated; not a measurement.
{"title": "Diffusion of Mn through HfB₂, by Hf vacancies", "series": ["Guests in HfB₂, on the Hf site", "Mn in conducting borides, oxides and phosphides, on a metal's site"], "method": "Plane-wave PAW DFT in our DFT code, in a neutral periodic cell of the ideal crystal, of fixed size, at 0 K, with no zero-point energy or spin–orbit coupling. The learned potential PET-OMat-S 1.0 proposed starting structures, and gives none of the values. r²SCAN relaxed them with quicker settings: a 2×2×2 k-mesh, a smearing of 0.2 eV, coarser grids, larger cores for a host's late metals, and plane waves that fade out around 390 eV. r²SCAN's energies are single points at those structures, on a 5×5×5 mesh (interpolated from a coarser one) with that cutoff at 510 eV and a search for lower electronic and magnetic states, and are extrapolated from a smearing of 0.1 eV to none. PBEsol, RPBE and optB86b-vdW gave single points on the coarse mesh, with spin only where r²SCAN has moments and with those structures stretched to each one's own lattice, and take r²SCAN's correction for the mesh.", "search": "The potential found 7 forms and tried 36 paths between them. r²SCAN then made 8 relaxations, screened the saddles that could matter by single points, and made 4 climbing-image elastic bands, from bent starts. No saddle's vibrations were calculated. The search allows one vacancy, within 5.7 Å of the guest, and at most one host atom on a wrong site, so it leaves out clusters of vacancies. This is diffusion through the perfect lattice, while in a real film grain boundaries are often much faster.", "definitions": "The migration barrier is the highest saddle of the lowest path found on which the guest can travel without end, over the defect's lowest form. The pair has to travel as a whole, so the vacancy must also get round the guest, or leave it and come back. A binding energy is positive where the two attract. The activation energies are the highest saddle over the lone guest on its site, with and without the cost of making the vacancy, and hold at low temperature while few guests are paired. But where a vacancy costs less than the binding energy, most guests on these sites are paired in equilibrium, so the one with equilibrium vacancies counts from the pair, and equals the migration barrier. Clusters aren't allowed for. A guest that prefers another sort of site has to pay that difference too. A removed host atom goes to a reservoir at either of two limits. Each is where the host meets that pure element (hexagonal close-packed Hf; α-rhombohedral B) or, if that comes first, where the other element's vacancies cost nothing. Each method has its own limits, which are named as in r²SCAN. These are outer bounds, which ignore antisites, the host's other compounds and any that the guest would form. A relaxation volume is by how much the defect would swell the crystal at a fixed shape (which the bulk modulus also assumes), and directions are on the conventional cell's three axes.", "known_errors": "Against measurements, the main method's activation energies with equilibrium vacancies, taken at a pure element's chemical potential or midway between the two and not at these records' narrower limits, were 51% off on average (2.25 eV, and at worst 101% too high, for Mo in MoSi₂) for 10 cases in TiC, ZrC, NbC, NiAl, MoSi₂, TiSi₂, CoSi₂ and TiN, and 9 were too high. That misses our mark for the values. The other functionals erred alike. The cell's size and the search's limits explain a part. The rest, which wasn't tested, is probably that real samples are off stoichiometry, and diffuse by clusters of defects or along boundaries. So diffusion in a real film may be many decades faster. The barrier wasn't checked apart from the other terms. In tests, a final mesh 1.6 times as dense moved 9 barriers by 0.01 eV on average (0.4% of their size, and 0.03 eV at most), and 21 vacancies' formation energies by 0.03 eV on average (1.4% of their size, and 0.13 eV at most). Cells of twice the size moved 14 barriers by 0.09 eV on average (3.0% of their size, and 0.39 eV at most), and 12 vacancies' formation energies by 0.07 eV on average (2.3% of their size, and 0.29 eV at most). VASP in our DFT code's place moved 7 barriers by 0.01 eV on average (0.3% of their size, and 0.02 eV at most), and 4 vacancies' formation energies by 0.01 eV on average (0.3% of their size, and 0.02 eV at most). The search can miss a lower path or form. Of 53 routes that a test searched again, twice as hard and with other potentials, 4 ended with a saddle or a resting form over 0.1 eV lower, and 2 with one that much higher, by up to 23% of the barrier. Binding energies are less sure in proportion. The denser mesh moved 7 of them by 0.03 eV on average (9% of their size, and 0.06 eV at most), and the larger cells moved 10 by 0.04 eV (10%, and 0.14 eV at most).", "doubts": ["Some of these results are doubtful; see the notes after them."], "host": {"name": "HfB₂", "structure": "AlB₂ type", "space_group": "P6/mmm (191)", "r²SCAN lattice constants, Å": [3.137, 3.137, 3.479], "r²SCAN bulk modulus, GPa": 258, "supercell": "192 sites, at least 12.55 Å from their images", "formation energy, eV per atom": {"r²SCAN": -1.07, "PBEsol": -1.08, "RPBE": -0.98, "optB86b-vdW": -1.04}, "r²SCAN mean Bader charges, e": {"Hf": 1.7, "B": -0.85}, "r²SCAN chemical potentials, in eV from the pure elements'": {"Hf-rich": {"Hf": 0.0, "B": -1.6}, "B-rich": {"Hf": -3.21, "B": 0.0}}}, "values": {"migration barrier, eV": {"r²SCAN": 5.34, "PBEsol": 5.4, "RPBE": 5.05, "optB86b-vdW": 5.19}, "vacancy's formation energy, eV": {"against pure Hf": {"r²SCAN": 4.62, "PBEsol": 5.1, "RPBE": 4.33, "optB86b-vdW": 4.76}, "Hf-rich": {"r²SCAN": 4.62, "PBEsol": 5.1, "RPBE": 4.33, "optB86b-vdW": 4.76}, "B-rich": {"r²SCAN": 1.41, "PBEsol": 1.86, "RPBE": 1.4, "optB86b-vdW": 1.63}}, "activation energy with equilibrium vacancies, eV": {"Hf-rich": {"r²SCAN": 10.2, "PBEsol": 10.54, "RPBE": 9.49, "optB86b-vdW": 10.01}, "B-rich": {"r²SCAN": 6.99, "PBEsol": 7.31, "RPBE": 6.55, "optB86b-vdW": 6.89}}, "binding energy of the lowest pair, eV": {"r²SCAN": -0.24, "PBEsol": -0.05, "RPBE": -0.11, "optB86b-vdW": -0.07}, "activation energy at a fixed concentration of vacancies, eV": {"r²SCAN": 5.58, "PBEsol": 5.44, "RPBE": 5.16, "optB86b-vdW": 5.26}, "r²SCAN binding energy of a pair 5.43 Å apart, eV": -0.32, "the path's highest hop that moves the guest": {"in which": "the guest moves 2.93 Å", "its top over the lowest pair, eV": {"r²SCAN": 2.32, "PBEsol": 2.68, "RPBE": 2.32, "optB86b-vdW": 2.51}}, "directions": "That barrier is for travel within the (0 0 1) plane or any equivalent. A vacancy that goes further than 5.7 Å from the guest wasn't tried, and might open more directions at that barrier.", "migration barrier in all three dimensions (an upper bound), eV": {"r²SCAN": 8.82, "PBEsol": 8.84, "RPBE": 8.28, "optB86b-vdW": 8.63}, "agreement": "r²SCAN, PBEsol, RPBE and optB86b-vdW put the migration barrier from 5.05 to 5.40 eV, a spread of 7% of r²SCAN's value."}, "rates": {"about": "Each is log₁₀ of a rate in s⁻¹, as ν exp(−E/kT) with that functional's energy. ν is 3.9 THz, the frequency in a sine-shaped well of the limiting hop's r²SCAN height, length and mass. That leaves out the entropy and the number of equivalent hops, which can add two or more decades, and an error of 0.1 eV is 0.75 decades at 400 °C.", "one pair's passages over the highest saddle": {"100 °C": {"r²SCAN": -59.6, "PBEsol": -60.3, "RPBE": -55.6, "optB86b-vdW": -57.5}, "400 °C": {"r²SCAN": -27.4, "PBEsol": -27.8, "RPBE": -25.2, "optB86b-vdW": -26.2}, "800 °C": {"r²SCAN": -12.5, "PBEsol": -12.8, "RPBE": -11.1, "optB86b-vdW": -11.8}}}, "the lowest form, in r²SCAN": {"form": "The guest is on a site of Hf, 0.04 Å from its centre. Empty site: Hf (3.4 Å from the guest).", "guest's nearest atoms' distances, Å": {"B": [2.47, 2.47, 2.47, 2.47, 2.47, 2.47, 2.52, 2.52, 2.52, 2.52, 2.52, 2.52], "Hf": [3.11, 3.11, 3.11, 3.11, 3.11, 3.12]}, "guest's Bader charge, e": 1.01, "guest's Bader volume, Å³": 9.9, "guest's moment, μB": 3.55, "relaxation volume, Å³": -5.8, "atoms around the guest (x y z from it, Å)": "B -1.54 -0.89 -1.71; B 1.54 0.89 -1.71; B 0.00 -1.78 -1.71; B 0.00 1.78 -1.71; B -1.54 0.89 -1.71; B 1.54 -0.89 -1.71; B 1.56 -0.90 1.77; B 0.00 -1.80 1.77; B 0.00 1.80 1.77; B -1.56 0.90 1.77; B 1.56 0.90 1.77; B -1.56 -0.90 1.77; Hf 3.11 0.00 0.04; Hf -1.56 -2.70 0.04; Hf -3.11 0.00 0.04; Hf 1.56 2.70 0.04; Hf 1.56 -2.70 0.04; Hf -1.56 2.70 0.04"}, "the highest saddle, in r²SCAN": {"on a hop in which": "an atom of Hf moves 3.05 Å", "that atom's nearest atoms' distances, Å": {"B": [2.14, 2.15, 2.35, 2.36, 2.64, 2.64, 2.64, 2.64], "Mn": [2.6]}, "guest's nearest atoms' distances, Å": {"B": [2.28, 2.29, 2.38, 2.38, 2.39, 2.39, 2.64, 2.65, 2.65, 2.66], "Hf": [2.6, 2.83, 2.83]}, "guest's Bader charge, e": 0.73, "guest's Bader volume, Å³": 10.2, "guest's moment, μB": 3.3, "relaxation volume, Å³": 0.6, "atoms around the guest (x y z from it, Å)": "B 0.00 1.45 -1.76; B 0.00 1.45 1.77; B 1.53 0.52 -1.74; B -1.54 0.52 -1.74; B 1.53 0.52 1.76; B -1.54 0.52 1.75; Hf 0.00 -2.60 0.01; B 1.50 -1.31 -1.74; B -1.51 -1.31 -1.73; B 1.50 -1.31 1.75; B -1.51 -1.31 1.75; Hf 1.56 2.36 0.01; Hf -1.57 2.35 0.01; B 0.00 -2.19 -2.10; B -0.01 -2.19 2.11; Hf 3.05 -0.43 0.01; Hf -3.05 -0.42 0.01"}, "path": {"about": "Energies here are r²SCAN's with the quicker settings, over form A, which is the lowest with the final ones. These hops can be repeated without end, and each round advances the guest by 1.57 Å along [0 1 0] on average.", "forms": {"A": {"energy, eV": 0.0, "form": "The guest is on a site of Hf, 0.04 Å from its centre. Empty site: Hf (3.4 Å from the guest)."}, "B": {"energy, eV": 0.0, "form": "The guest is on a site of Hf, 0.1 Å from its centre. Empty site: Hf (3.0 Å from the guest)."}}, "hops": [{"from": "B", "to": "B", "in which": "an atom of Hf moves 3.05 Å", "top, eV": 5.33}, {"from": "B", "to": "B", "in which": "the guest moves 2.93 Å", "top, eV": 2.3}]}, "notes_on_the_results": {"doubts": ["In r²SCAN the guest and a vacancy on the Hf sites still repel by 0.32 eV when 5.43 Å apart. If that comes from the cell's size, that site's solution, binding and activation energies are off by up to as much."]}, "run_times": ["r²SCAN relaxation of the perfect supercell, in our DFT code (192 atoms): 156 s on 16 vCPUs (AMD EPYC).", "r²SCAN single points at the full cutoff, on the fine mesh with a search for lower electronic states, and on the coarse mesh, in our DFT code, 2 runs (191 to 192 atoms): 984 to 1,103 s each on 32 vCPUs (AMD EPYC).", "single points in PBEsol, RPBE, optB86b-vdW, in our DFT code, 2 runs (191 to 192 atoms): 510 to 593 s each on 8 vCPUs (AMD EPYC).", "relaxations of a reference crystal or molecule in each functional, in our DFT code, 8 runs (2 to 36 atoms): 10 to 60 s each on 8 vCPUs (AMD EPYC, Intel Xeon).", "a search for forms and paths with the learned potential PET-OMat-S 1.0, which only proposes structures (191 atoms): 1,053 s on 8 vCPUs (AMD EPYC).", "a stretch of the search for the lowest path, which is many r²SCAN relaxations and elastic bands, in our DFT code (191 atoms): 342 s on one H100.", "r²SCAN single points at the full cutoff, on the fine mesh with a search for lower electronic states, and on the coarse mesh, in our DFT code, 6 runs (191 to 192 atoms): 46 to 58 s each on one H100.", "single points in PBEsol, RPBE, optB86b-vdW, in our DFT code, 2 runs (191 to 192 atoms): 40 to 205 s each on one H100.", "a search for single sites' forms with the learned potential PET-OMat-S 1.0, which only proposes structures, 2 runs (191 to 192 atoms): 132 to 1,089 s each on 4 vCPUs (AMD EPYC, Intel Xeon).", "r²SCAN relaxations of one site, in our DFT code, 2 runs (191 to 192 atoms): 166 to 793 s each on 8 vCPUs (AMD EPYC, AMD EPYC 9755)."]}